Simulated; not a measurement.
{"formula": "CuIn2S4", "space_group": "Imma", "property": "Bader charges", "method": {"name": "r²SCAN, with Bader's analysis of the density", "program": "our DFT code", "known_error": "In our tests on over 100 crystals, our DFT code's and VASP's mean charges of an element differed by 0.01 e in the median, and by about 0.3 e at most, in perchlorates, where our DFT code's match a calculation with all the electrons."}, "notes": ["Sites are numbered by element in the order of the structure's list, and are given only where an element's atoms differ by 0.05 e or more.", "A Bader charge is not an oxidation state: in a salt it's usually smaller, and in an alloy it also counts how the atoms share the space.", "Our own script averages the atoms' charges, and gives any maximum of the density on a bond between two like atoms of a non-metal or metalloid to those atoms.", "The remaining notes are on the crystal's structure and ground state.", "r²SCAN can choose the wrong magnetic order, or give one to a crystal that really has none."], "caution": "The crystal's structure or ground state is in some doubt; see the notes after the results.", "values": {"mean_charges_e": {"Cu": 0.78, "In": 1.39, "S": -0.89}, "charges_of_unlike_sites_e": {"In1": 1.47, "In2": 1.32, "S1": -0.83, "S2": -0.96}, "mean_basin_volumes_Å3": {"Cu": 11.6, "In": 17.2, "S": 26.0}}, "structure": {"cell": {"a": 7.135, "b": 7.363, "c": 11.407}, "sites": [["Cu", "4c", 0.25, 0.25, 0.25], ["In", "4a", 0, 0, 0], ["In", "4e", 0, 0.25, 0.6467], ["S", "8h", 0, 0.0397, 0.2356], ["S", "8i", 0.2498, 0.25, 0.0036]], "relaxed_in": "r²SCAN", "starting_structure": "a calculated one from the Alexandria database"}, "ground_state": {"method": "r²SCAN", "program": "our DFT code", "energy_above_hull_meV_per_atom": 80, "magnetic_order": "antiferromagnetic"}, "notes_on_the_results": {"notes": ["The remaining notes are on the crystal's structure and ground state.", "Another structure of this formula, one from the Materials Project in space group Fd-3m, lies 14 meV per atom below the crystal.", "In its magnetic order, a distortion shifts atoms by up to 0.06 Å, which is averaged out in the structure that is given.", "Without a U, the gap in r²SCAN of a compound with moments on an open d shell can be several times too narrow."]}, "run_times": {"this_property": ["Our DFT code, r²SCAN single point with Bader charges (28 atoms, 192 k-points, spin-polarised): 7.9 min on 16 vCPUs (Intel Xeon)."]}}